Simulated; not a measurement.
{"formula": "FeTa2Se5", "space_group": "Cmcm", "property": "band gap", "method": {"name": "HSE06, without phonons or spin–orbit coupling", "program": "dft", "known_error": "In our tests HSE06 left no gap in two magnets that are measured to have one of about 1 eV or more."}, "notes": ["The calculation keeps the crystal's symmetry, so it could miss a gap that needs orbitals or charges to order, or atoms to pair.", "Spin–orbit coupling, which is left out, can open a gap in a partly filled 4d or 5d shell.", "The remaining notes are on the crystal's structure and ground state.", "r²SCAN+rVV10 can give a metal moments that are too large, or that the real one lacks, and can choose the wrong order."], "caution": "The crystal's structure or ground state is in some doubt; see the notes after the results.", "structure": {"cell": {"a": 3.464, "b": 13.12, "c": 15.652}, "sites": [["Fe", "4c", 0, 0.1971, 0.25], ["Ta", "8f", 0, 0.2789, 0.6078], ["Se", "4c", 0, 0.8245, 0.25], ["Se", "8f", 0, 0.0798, 0.1361], ["Se", "8f", 0, 0.3536, 0.0497]], "relaxed_in": "r²SCAN+rVV10", "starting_structure": "a calculated one from the Open Quantum Materials Database"}, "values": {"band_gap_eV": 0.0}, "ground_state": {"method": "r²SCAN+rVV10", "program": "dft", "energy_above_hull_meV_per_atom": 19, "band_gap_eV": 0.0, "band_gap_with_spin_orbit_eV": 0.0, "magnetic_order": "antiferromagnetic"}, "notes_on_the_results": {"notes": ["The valence and conduction bands overlap, by at least 0.14 eV.", "The remaining notes are on the crystal's structure and ground state.", "In its magnetic order, a distortion shifts atoms by up to 0.06 Å, which is averaged out in the structure that is given.", "The ground state's bands, in r²SCAN+rVV10, touch or overlap only slightly, and that functional can close a real gap."]}, "run_times": {"this_property": ["HSE06 single point with band energies, 2 runs (64 atoms, 4 k-points, bands at 3 k-points, spin-polarised): 5.3 to 7.2 min each on 32 vCPUs (Intel Xeon).", "PBEsol+U single point, 8 runs (64 atoms, 4 k-points, spin-polarised): 19 to 29 s each on 16 vCPUs (AMD EPYC), summing to 3.1 min.", "PBEsol+U search for the lowest filling of the orbitals (64 atoms, 4 k-points, spin-polarised, light settings): 5.2 min on 16 vCPUs (AMD EPYC).", "Together these used 8.9 vCPU-hours."]}}